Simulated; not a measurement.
{"formula": "C11H10Cu2I2N2S", "space_group": "P-1", "property": "point defect", "of": {"defect": "O on N's site", "site": ["N", "2i", 0.1274, 0.4238, 0.3769]}, "method": {"name": "DD-RSH-CAM supercell at one k-point, with the atoms held where r²SCAN+rVV10 left them after a search in PBEsol, and corrected for its size", "program": "VASP 6.6.1, with our DFT code for the band gap and the permittivities, and pydefect 0.10.1 for the correction", "known_error": "Seventeen donors' levels were 0.19 eV from measured ones on average, but the six deeper than 0.1 eV were 0.4 off and the worst 1.7."}, "notes": ["Only the nearest neighbours are listed, so longer bonds may be left out.", "The remaining notes are on the crystal's structure and ground state.", "r²SCAN binds monovalent Cu in halides too weakly against divalent Cu and the metal, by 0.3 to 0.5 eV for each Cu atom in our tests against measurement. So it makes the real CuCl, CuBr and CuI unstable, and halides with less Cu too stable.", "r²SCAN+rVV10 puts Cu's and Ag's filled d levels too high, so such a compound's gap is typically 0.6 to 1.1 eV too narrow, and can close."], "caution": "Some of these results are doubtful; see the notes after them.", "structure": {"cell": {"a": 7.62, "b": 8.358, "c": 11.757, "alpha": 93.45, "beta": 91.34, "gamma": 109.84}, "sites": [["N", "2i", 0.1274, 0.4238, 0.3769], ["N", "2i", 0.2003, 0.22, 0.1219], ["H", "2i", 0.0173, 0.297, 0.0259], ["H", "2i", 0.0209, 0.1927, 0.4487], ["H", "2i", 0.0929, 0.888, 0.2863], ["H", "2i", 0.1167, 0.3822, 0.7706], ["H", "2i", 0.2057, 0.6509, 0.2997], ["H", "2i", 0.2273, 0.1561, 0.7989], ["H", "2i", 0.2631, 0.9471, 0.9321], ["H", "2i", 0.3068, 0.856, 0.6078], ["H", "2i", 0.4131, 0.0735, 0.3179], ["H", "2i", 0.4937, 0.0875, 0.1757], ["Cu", "2i", 0.3916, 0.4476, 0.4122], ["Cu", "2i", 0.4302, 0.4095, 0.0804], ["C", "2i", 0.0155, 0.715, 0.5991], ["C", "2i", 0.0283, 0.2005, 0.0805], ["C", "2i", 0.0704, 0.9719, 0.2251], ["C", "2i", 0.0872, 0.541, 0.3181], ["C", "2i", 0.092, 0.4769, 0.7199], ["C", "2i", 0.1064, 0.0512, 0.8212], ["C", "2i", 0.1275, 0.9344, 0.8945], ["C", "2i", 0.1994, 0.7423, 0.6319], ["C", "2i", 0.2212, 0.1073, 0.1936], ["C", "2i", 0.239, 0.6212, 0.6943], ["C", "2i", 0.4156, 0.1348, 0.2383], ["S", "2i", 0.4671, 0.6352, 0.7374], ["I", "2i", 0.3738, 0.6939, 0.0658], ["I", "2i", 0.3974, 0.2275, 0.563]], "relaxed_in": "r²SCAN+rVV10", "starting_structure": "a measured one from the Crystallography Open Database"}, "values": {"host_band_gap_eV": 4.33, "stable_charges": [1, 0, -1], "transition_levels": [{"charges": "+1/0", "above_valence_band_eV": 1.77, "below_conduction_band_eV": 2.56}, {"charges": "0/-1", "above_valence_band_eV": 4.13, "below_conduction_band_eV": 0.2}]}, "ground_state": {"method": "r²SCAN+rVV10", "program": "our DFT code", "energy_above_hull_meV_per_atom": 224, "magnetic_order": "none"}, "notes_on_the_results": {"notes": ["Charges from +1 to −1 were calculated, in a supercell of 112 atoms whose images lie 9.2 Å apart. There, at one mean-value k-point, away from Γ, VASP relaxed nine defect structures with PBEsol, and then, with r²SCAN+rVV10, the best at each charge that the defect held. A relaxation stops, often at its first step in the second functional, once it is predicted to gain under 4 meV more in the first or 8 meV in the second, and that gain is counted. One that runs out of steps may have up to 50 meV left. The size correction (after Kumagai and Oba) uses a static permittivity of 3.7 to 5.1 by axis. Of two sites it is on the one that is lowest at a charge of +1, by 0.22 eV in PBEsol. Its other charges were started only there, and on another site its levels may differ.", "VASP then ran DD-RSH-CAM on three of the defect's structures and on the perfect cell, with the atoms held. Those are the states that were stable in r²SCAN or might become so, and the hybrid hasn't tested any other charge. The valence-band top is the perfect cell's highest level, moved by r²SCAN's step from its k-point to the true top, and the gap of 4.3 eV is DD-RSH-CAM's by our DFT code. These values leave out spin–orbit coupling, which narrows the ground state's gap by 0.04 eV. DD-RSH-CAM's share of exact exchange falls from 100% at short range to 26% at long range, which is the inverse of the crystal's electronic permittivity, and is half way between at 0.4 Å. In our tests DD-RSH-CAM gives Cu₂O its measured gap, but makes those of CuCl, CuBr and CuI 0.5 to 0.8 eV too wide.", "As the Fermi level rises through the gap, the defect's charge goes from +1 to 0, then −1. (+1/0) lies 1.77 eV above the valence-band top and 2.56 eV below the conduction-band bottom. (0/−1) lies 4.13 eV above the valence-band top and 0.20 eV below the conduction-band bottom.", "Counting from the valence-band top, the study from r²SCAN+rVV10's energies, in HSE06's gap of 2.8 eV, has (+1/0) at 1.02 eV; (0/−1) at 2.70 eV. That puts (+1/0) 1.76 eV and (0/−1) 0.08 eV below HSE06's conduction-band bottom. Not all of that study's levels are settled.", "At a charge of +1, it has 2 C at 1.35 Å, where N had 2 C at 1.34 Å. At a charge of 0, with one unpaired electron and 72% of the atoms' spin on three C and one O, it has 2 C at 1.39 Å, where N had 2 C at 1.34 Å. At a charge of −1, it has 2 C at 1.42 Å, where N had 2 C at 1.34 Å, and lies 0.3 Å off the site.", "At a charge of +1, DD-RSH-CAM leaves a force of 1.7 eV/Å, net of any in the perfect cell, on an atom, so that state might gain up to some tenths of an eV by relaxing."]}, "run_times": {"this_property": ["Our DFT code, r²SCAN DFPT permittivity and Born charges with their ground state (56 atoms, 24 k-points, further k-points of its own for the field's response): 7.6 min on 16 vCPUs (Intel Xeon).", "Our DFT code, RPA@r²SCAN dielectric matrix at one q-point with its ground state (56 atoms, 1 k-point, 2,930 empty bands, 100 eV screening cutoff): 3.3 min on 16 vCPUs (Intel Xeon).", "Our DFT code, DD-RSH-CAM single point (56 atoms, 18 k-points): 7.1 min on 32 vCPUs (Intel Xeon).", "Our DFT code, DD-RSH-CAM's screened stand-in single point with band energies (56 atoms, 18 k-points, bands at 3 k-points): 12 min on 32 vCPUs (Intel Xeon).", "Our DFT code, r²SCAN single point, 2 runs (56 atoms): 11 s (18 k-points) and 24 s (60 k-points) on 16 vCPUs (AMD EPYC).", "Our DFT code, r²SCAN single point with band energies, 3 runs (56 atoms): from 30 s (18 k-points, bands at 64 k-points) to 48 s (32 k-points, bands at 4 k-points) on 16 vCPUs, summing to 1.8 min.", "Our DFT code, HSE06 single point with band energies (56 atoms, 18 k-points, bands at 3 k-points): 7.6 min on 32 vCPUs (Intel Xeon).", "Our DFT code, r²SCAN DFPT Γ-point phonons, permittivity and Born charges with their ground state (56 atoms, 24 k-points, further k-points of its own for the field's response): 13 min on 16 vCPUs (Intel Xeon).", "pydefect, finite-size charge corrections, 10 runs: 2 to 4 s each on 4 vCPUs, summing to 28 s.", "Its runs, timed or not, include those on the perfect crystal, and the semilocal search for the defect's structures."]}}